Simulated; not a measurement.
{"formula": "CrNi2Pd6", "space_group": "Fmmm", "property": "magnetocrystalline anisotropy and orbital moments", "method": {"name": "r²SCAN with spin–orbit coupling, in the projected form, by second variation, summed by tetrahedra", "program": "dft", "known_error": "On 20 ferromagnetic metals in our tests, given their measured structures and orders, it had the measured easy direction for 16 and the anisotropy constant within a factor of two for 10, but another order can reverse its sign. r²SCAN has no unique form for spins that can tilt. On 60 random magnets with small cells, in the DFT code but with smearing, older PAW data and coarser k-meshes, the spin–orbit part in its multicollinear form, which we trust less, differed from the projected form's by a median of 21%, and had the other sign for 6. In the projected form, second variation came within 10% of self-consistent runs for 56 of the 58 of those that had both."}, "notes": ["Spin–orbit coupling is added to the collinear state by second variation. In r²SCAN the spin moments within atomic spheres are Cr 3.06, Ni −0.99, Pd1 −0.14, Pd2 −0.19 μB. The magnetic atoms are taken to be those of Cr and Ni.", "The anisotropy is for 0 K, and includes the dipolar energy. We haven't tested the orbital moments against measurements.", "An element's sites are numbered as they come in the structure.", "The remaining notes are on the crystal's structure and ground state.", "r²SCAN puts the magnetic metals Cr, Fe and Co too low in energy beside many of their compounds, so one that has been made can seem unstable, most of all where that element is among its competing phases.", "r²SCAN can give a metal moments that are too large, or that the real one lacks, and can choose the wrong order."], "values": {"anisotropy_constant_MJ_per_m3": 0.054, "anisotropy_energy_meV_per_magnetic_atom": 0.014, "easy_axis": "c", "hard_axis": "b", "direction_is_clear_of_the_k_point_error": false, "orbital_moments_μB": {"spins along c": {"Cr": 0.023, "Ni": 0.092, "Pd1": 0.027, "Pd2": 0.023}, "spins along a": {"Cr": 0.028, "Ni": 0.093, "Pd1": 0.022, "Pd2": 0.026}}}, "structure": {"cell": {"a": 3.896, "b": 11.026, "c": 11.662}, "sites": [["Cr", "4a", 0, 0, 0], ["Ni", "8i", 0, 0, 0.3304], ["Pd", "8h", 0, 0.3421, 0], ["Pd", "16m", 0, 0.157, 0.1672]], "relaxed_in": "r²SCAN", "starting_structure": "a calculated one from the Alexandria database"}, "ground_state": {"method": "r²SCAN", "program": "dft", "energy_above_hull_meV_per_atom": 22, "magnetic_order": "ferrimagnetic"}, "notes_on_the_results": {"notes": ["In the calculated order, spins are parallel out to 2.70 Å, and opposed in all of the Cr–Ni pairs at 2.78 Å and in all at 3.85 Å. The real crystal's pattern can be another.", "The easiest direction comes out as c. Spins along a cost 0.014 meV per magnetic atom more, and along b, the hardest, 0.406. The barrier between the first two is K = 0.054 MJ/m³, to within about 0.038 from the k-points and how they are summed. K is too near its error, so which direction is easier isn't settled.", "In meV per magnetic atom, the energy along a less that along c is made of +0.0269 from spin–orbit coupling in second variation with smearing, +0.0009 from removing the smearing and −0.0137 from the dipolar fields between the atoms (without a sample's shape). Half the change in each element's spin–orbit energy is Cr +0.0090, Ni −0.0202, Pd +0.0281. That splits what two elements cause together equally between them, and would add up to the first part if second order were exact. Here the shares add up to +0.0168, which is far from it, so they are at best a rough guide to which element causes the anisotropy.", "Orbital moments are means over a site's atoms, projected on orthogonalised (Löwdin) atomic orbitals, in second variation, and positive where parallel to the atom's spin.", "The dipolar part is summed over the spin density of the run without spin–orbit coupling. It leaves out each atom's field on itself, taking an atom to be all the points that lie nearest to it.", "In its projected form, r²SCAN sees the spin density only along the direction that is being tested, so a tilt of the spins away from that direction has no exchange field.", "By the DFT code's own check, the state without spin–orbit coupling may be unstable. No lower one was sought, and it could have another anisotropy.", "The finest k-mesh has 10,125 points. The directions' energies are summed on it by tetrahedra, which have no smearing but converge more slowly with the k-mesh. The density, the spin and orbital moments and the elements' shares have a Gaussian smearing of 0.1 eV. The PAW data and the cutoff, of 528 eV, are the defaults of the DFT code."]}, "run_times": {"this_property": ["r²SCAN single point (9 atoms, 375 k-points, spin-polarised): 40 s on 4 vCPUs (Intel Xeon).", "NumPy and SciPy, dipolar sum over the spin density: 6 s on 4 vCPUs (Intel Xeon).", "r²SCAN single point with force-theorem magnetic anisotropy, continued from the converged state, 2 runs (9 atoms, 375 k-points, spin-polarised): 6.8 min (3,000-point k-mesh for the non-self-consistent bands) and 16 min (10,125-point k-mesh for the non-self-consistent bands) on 4 vCPUs (Intel Xeon).", "Together these used 94 vCPU-minutes."]}}